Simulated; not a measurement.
{"formula": "Sc4ZnGa", "space_group": "P2_1/m", "property": "orbital make-up of the electronic states", "method": {"name": "r²SCAN, with Löwdin's projections of the states", "program": "our DFT code", "known_error": "In our tests on 61 crystals, our DFT code and VASP agreed within 0.05 eV on a centre and 1 point on a share nine times in ten, but another choice of orbitals often changes a share by 10 to 60% of itself, and typically moves a centre by 0.1 eV, or by 0.3 for an early metal's d and 0.7 for a metal's p."}, "notes": ["Our DFT code projects the states on free atoms' orbitals, made orthogonal by Löwdin's method, and our own script averages over energy, so counts and shares are approximate.", "A shell's centre is the mean energy of the middle 80% of its filled states, over all its element's atoms, and its marks are the means around their 10% and 90% points. Its count includes its share of the bonds, so a formally empty shell has one too.", "In our tests against measurement (in arXiv:1505.05245 and arXiv:2007.11150), r²SCAN put the d states of Zn and Cd 1.6 to 3.2 eV too high.", "Energies are from the Fermi level, and states are counted down to −17 eV. A shell may have gaps between its marks, so its centre is a mean and needn't be a level. Weight in a distant band can pull a mark far out, and the centre too.", "Densities of states are of both spins, and are converged to about 5%, except beside narrow peaks and in dips. Those at the Fermi level are averaged over about 0.1 eV, so beside a steep edge they take in its tail.", "The rest of the states lies in shells that aren't named, such as most elements' outer s, or in no orbital, as between the atoms. Most metals' empty p shells aren't projected on, so their neighbours' counts and shares take in part of that weight.", "The d shell of Sc is wide enough to take in part of the neighbours' states, so its weight in the filled states and at the Fermi level can be too high."], "values": {"filled_shells": {"Sc 3d": {"electrons_per_atom": 1.9, "centre_eV": -1.41, "lower_mark_eV": -4.1, "upper_mark_eV": -0.3}, "Zn 3d": {"electrons_per_atom": 9.9, "centre_eV": -7.23, "lower_mark_eV": -7.3, "upper_mark_eV": -7.2}, "Ga 4s": {"electrons_per_atom": 1.3, "centre_eV": -6.64, "lower_mark_eV": -7.6, "upper_mark_eV": -4.2}, "Ga 4p": {"electrons_per_atom": 2.9, "centre_eV": -2.12, "lower_mark_eV": -3.8, "upper_mark_eV": -0.9}}, "states_at_the_fermi_level_per_eV_per_atom": 0.78, "mean_states_per_eV_per_atom_in_ranges_from_the_fermi_level": {"−1.5 to 0 eV": 0.74, "−0.3 to 0 eV": 0.51, "0 to 0.3 eV": 1.06, "0 to 1.5 eV": 1.16}, "shares_at_the_fermi_level_percent": {"Sc 3d": 85, "Ga 4p": 4, "the rest": 10}, "states_at_the_fermi_level_per_eV_per_atom_of_its_element": {"Sc 3d": 1.0, "Zn 3d": 0.023, "Ga 4s": 0.016, "Ga 4p": 0.17}}, "structure": {"cell": {"a": 6.173, "b": 4.7, "c": 8.464, "beta": 90.22}, "sites": [["Sc", "2e", 0.0171, 0.25, 0.2929], ["Sc", "2e", 0.1846, 0.25, 0.9321], ["Sc", "2e", 0.5221, 0.25, 0.2102], ["Sc", "2e", 0.696, 0.25, 0.5796], ["Zn", "2e", 0.7262, 0.25, 0.902], ["Ga", "2e", 0.2293, 0.25, 0.6016]], "relaxed_in": "r²SCAN", "starting_structure": "a guess, made by putting other elements into another crystal's structure, and relaxing or resizing it with learned potentials"}, "ground_state": {"method": "r²SCAN", "program": "our DFT code", "energy_above_hull_meV_per_atom": 6, "magnetic_order": "none"}, "notes_on_the_results": {"notes": ["Within 1.5 eV of the Fermi level the density of states, per eV and atom and averaged over about 0.1 eV, is highest (1.57) at +0.40 eV. Within 1.5 eV of the Fermi level it is lowest (0.35) at −0.30 eV."]}, "run_times": {"this_property": ["Our DFT code, r²SCAN single point with density of states (12 atoms, 240 k-points, 1,232-point k-mesh for the density of states): 54 s on 16 vCPUs (AMD EPYC)."]}}